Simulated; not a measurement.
{"fragment": "CH2CH", "formula": "C2H3", "face": "η₂-CuAl(001)", "about": "Part of a network of reactions for the thermal atomic layer deposition of CuAl on itself. The slab was cut from the crystal at rev-vdW-DF2's lattice (a = 12.064, b = 4.085, c = 6.914 Å), and is 11.3 Å thick, with its lowest 70% of atoms held and Al and Cu outermost. That cell is monoclinic, with β = 124.9°. In rev-vdW-DF2 it had the lowest surface energy of 43 endings of 6 low-index faces that aren't polar, each in its smallest cell, at chemical potentials midway between those of the film's equilibria with its two neighbouring solids. In rev-vdW-DF2's tests of this slab with Cl, CO and an adatom, a finer k-mesh than the energies' moved an energy of adsorption by up to 0.02 eV (1.6%), a wider cell (where the site was the same) by 0.01 eV (1.1%), and more held layers by 0.05 eV (3.6%), where the percentages are of those energies' mean size. The film is taken to be this form of the crystal, though it may grow in another, or be amorphous.", "method": "Plane-wave PAW DFT. rev-vdW-DF2 made the structures and vibrations, from starts that learned potentials proposed, and r²SCAN+rVV10, optB88-vdW and RPBE are single points on those structures. optB88-vdW is close kin to rev-vdW-DF2, so their agreement shows little, and RPBE has no dispersion, so it binds large fragments too weakly. A star marks what is adsorbed. Each fragment is alone in its cell on a clean face, where a film that grows is crowded and rough. Energies are electronic, with no zero-point energy unless they say so. The slab is Al60Cu55, with its lowest 80 atoms held, in a cell of 1.23 nm² by 27.5 Å, with a dipole correction. Its k-mesh is 2×2 shifted for structures and 3×3 shifted for energies, which are extrapolated from a Gaussian smearing of 0.2 eV. Each energy had a search for lower electronic states. rev-vdW-DF2's also tested for a magnet, and the other methods have spin only where it found one. Free molecules and solids were relaxed in rev-vdW-DF2 too, in cells and meshes of their own, and each method has one cutoff for them and the slab. Atoms count as bonded within 1.22 times the sum of their covalent radii plus 0.1 Å, and hollows of different stacking aren't told apart. Wavenumbers are with the slab held still, so by the reduced mass the stretch of a bond to one of its atoms is too low, by up to about half where that atom is much the lighter.", "search": "The learned potential PET-MAD relaxed 40 starts, which were made by docking it at random sites. It then tried 16 changes to the lowest. Another learned potential relaxed 96 more starts. DFT relaxed 5 of the proposed structures.", "known_errors": ["Against 9 binding energies of H, O and small molecules on Ru, Rh and Ir, derived from measurements, the mean absolute error was 0.33 eV (29% of the mean size) in rev-vdW-DF2, 0.49 (43%) in r²SCAN+rVV10, 0.33 (29%) in optB88-vdW and 0.29 (25%) in RPBE. In rev-vdW-DF2, all of them were too strong. RPBE's error is mostly that of NH₃ and two alkanes, which it binds too weakly or not at all. In rev-vdW-DF2, 7 differences between them of over 0.2 eV (0.61 on average) were 25% off, and 100% had the right sign. So rev-vdW-DF2 missed our pass mark (0.2 eV and 25%, with differences under 50% off and 85% right in sign). Trends between faces are barely tested. No measured case had a halogen, a precursor or a large ligand, or was on Mo or a compound.", "A random 75 early fragments were searched again, about three times as hard and from another seed. In rev-vdW-DF2 that found a state over 0.1 eV lower (3% of a mean formation energy) in 6 of them, by at most 0.8 eV. The larger ones among them had had about 50 to 65 starts on PET-MAD, where later ones have 112."], "formation_energy_eV": {"reaction": "2 CH4(g) → CH2CH* + 2.5 H2(g)", "rev-vdW-DF2": 2.01, "r²SCAN+rVV10": 2.44, "optB88-vdW": 1.84, "RPBE": 2.65, "range": "0.81 eV, 36% of their mean size (0.60 eV without RPBE)", "signs": "agree"}, "in_rev-vdW-DF2": {"bonded": "C to 2 Al; C to 1 Al", "bonds_to_the_slab_Å": {"C1–Al(s)": [2.02, 2.07], "C3–Al(s)": [2.04]}, "own_bonds_Å": {"C1–H2": 1.11, "C1–C3": 1.54, "C3–H4": 1.11, "C3–H5": 1.11}, "bader_charge_e": -1.89, "bader_charges_e": {"C1": -1.24, "H2": -0.01, "C3": -0.62, "H4": -0.02, "H5": -0.02}, "work_function_eV": {"clean": 4.09, "with_it": 4.28}, "largest_move_of_a_slab_atom_Å": 0.63, "poses_and_their_eV_above_it_on_the_structures_mesh": [["C to 2 Al; C to 1 Al", 0.0], ["C to 2 Al; C to 1 Al", 0.03], ["C to 1 Al", 0.13], ["C to 1 Al", 0.16], ["C to 1 Al and 1 Cu; C to 1 Cu", 0.23]], "structure_Å": "C1 0.00 0.00 1.57; H2 -0.25 0.63 2.45; C3 0.80 -1.26 1.95; H4 0.24 -1.95 2.62; H5 1.73 -0.99 2.50; Al(s) 1.03 1.06 0.19; Al(s) -1.65 -0.29 0.36; Al(s) 1.34 -2.33 0.30"}, "run_times": ["a search for a fragment's poses with the learned potential PET-MAD (120 atoms): 179 s on 16 vCPUs (Intel Xeon).", "relaxations with a learned potential, and not DFT (120 atoms): 17 s on one shared H100.", "rev-vdW-DF2 relaxation of a slab, 6 runs (115 to 120 atoms): 76 to 174 s each on 16 vCPUs (AMD EPYC, Intel Xeon).", "rev-vdW-DF2 single point on a slab, with a search for lower electronic states, 3 runs (115 to 120 atoms): 61 to 1,899 s each on 16 vCPUs (Intel Xeon).", "r²SCAN+rVV10 single point on a slab, with a search for lower electronic states, 2 runs (115 to 120 atoms): 171 to 282 s each on 16 vCPUs (AMD EPYC).", "optB88-vdW single point on a slab, with a search for lower electronic states, 2 runs (115 to 120 atoms): 97 to 266 s each on 16 vCPUs (Intel Xeon).", "RPBE single point on a slab, with a search for lower electronic states, 2 runs (115 to 120 atoms): 43 to 78 s each on 16 vCPUs (AMD EPYC).", "rev-vdW-DF2 force constants of an adsorbate by finite differences in the DFT code (120 atoms): 981 s on 16 vCPUs (AMD EPYC)."]}